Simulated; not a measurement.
{"property": "formation energy and charge levels of a defect in a 2D semiconductor or insulator", "host": "monolayer MoSe₂ (2H)", "formula": "MoSe2", "defect": "an adatom of Y", "symbol": "Y_ad", "series": ["Adatoms on monolayer MoSe₂, with what is put in changing", "Monolayers with Y as an adatom, with the host changing"], "method": "Plane-wave PAW DFT in our DFT code, on a free-standing monolayer that repeats only in its plane, with no symmetry and no vibrations. r²SCAN+rVV10 made 108 rough relaxations in a cell of 48 sites at one k-point, from different sites, remade bonds, random moves and net spins, and from the lowest neutral shapes among 120 relaxations in the learned potential PET-MAD and in another. r²SCAN+rVV10 relaxed the lowest few at each charge in the main cell of 108 sites at Γ, and HSE06, which has no dispersion here, relaxed the lowest few of those, and each charge's shape at the next. r²SCAN+rVV10 also tried HSE06's lowest. rev-vdW-DF2 relaxed only r²SCAN+rVV10's lowest, or failing that HSE06's. Each of these three functionals has its own lattice, which is held. Forces were brought under 0.025 eV/Å. The charges from −2 to +2 were tried. The screened hybrid is a single point on HSE06's structure. It is r²SCAN with a share of exact exchange that follows the sheet's calculated screening, from 6% at short range to 100% at long range. Spin–orbit coupling is only in the values that name it, which are single points with any moment along the normal. Each listed charge's lowest state in the main cell was tested by our DFT code's search for lower electronic states. A charged cell is corrected to a lone defect by our own form of the dielectric-slab correction (after Komsa and others, Phys. Rev. X 4, 031044), with r²SCAN+rVV10's static polarisabilities and the far atoms' potentials.", "lab_check_and_known_error": "This kind missed its lab check for levels, sites and ionisation energies, and passed it for the type of doping. The levels were measured by tunnelling in Mo and W dichalcogenides on substrates, while these sheets are free, and are themselves uncertain by 0.1 to 0.35 eV. With spin–orbit shifts added, HSE06's one-electron levels missed 21 measured depths by 0.30 eV on average (14% of the gap, against a mark of 10%), mostly by being shallower, and ordered 87% of clearly different pairs rightly. Its charge transition levels missed 12 by 0.29 eV (15%), the screened hybrid's by 0.27 (14%), and both ordered only 55% rightly. HSE06 had the measured type of doping in 24 of 26 cases, and the site, shape or spin in 10 of 14, some of them measured on thicker crystals, and two hosts' ionisation energies missed by 3% on average. Before doubtful measurements were set aside those were 25 of 29, 10 of 15 and, for three hosts, 6%. No formation energy was checked against a measurement. In r²SCAN+rVV10, and mostly in Mo and W dichalcogenides, a cell about twice as large moved formation energies and levels by 0.02 eV on average (under 1% of the mean energy or gap), though a shallow carrier's can move by 0.2. In that functional VASP repeated 49 formation energies to 0.02 eV on average (0.7% of their mean size), and 99 levels to under 0.01 eV (0.3% of the gap). In 59 cases from across this kind, a search with three times the starts found an HSE06 state that was over 0.1 eV lower (4% of a typical gap) at 10 of 195 charges, by up to 0.85 eV, though at none in a Mo or W dichalcogenide.", "definitions": "A defect counts as named while its guests stay near their sites and no other atom leaves its own by most of a bond. Other defects of the same atoms, such as swaps, weren't searched in full. Charge transition levels are thermodynamic, between the lowest shapes and spins found at each charge, and include the weakly screened energy of charging a sheet in vacuum. Of the band gaps, only the screened hybrid's and G₀W₀'s have that energy too, so a level just beyond another method's edge (a negative depth) can be inside a free sheet's gap. The screened hybrid's depths can be a few tenths of an eV too large, as its gap is mostly wider than G₀W₀'s and lacks spin–orbit coupling. A substrate or a dielectric would narrow the gap, and make donors and acceptors shallower. A carrier spreads over the cell if its mean weight on the outer half of the atoms is over 60% of that on all. A charge that is only such a carrier isn't counted, and a method that doesn't hold a charge has no value for its levels. A defect that is positive at mid-gap acts as a donor, and one that is negative as an acceptor, while a neutral one may still be a deep trap. There two charges are given where a level lies within 0.1 eV, and a neutral defect's spread carrier counts as given up. The screening length is 2π times the in-plane polarisability. One-electron levels are Kohn–Sham eigenvalues above that method's valence band, aligned by the far atoms with no charge correction. They're among the ten bands on either side of the last filled one, less those that spread over the cell. Without spin or spin–orbit coupling each holds two electrons. HSE06's solid reservoirs have r²SCAN+rVV10's cells, which are scaled to its own minimum unless they hold layers, chains or molecules. In a limit that is rich in one of the host's elements, the monolayer sets the other's, and no further compound is considered. A method in which the monolayer is unstable against its elements has no such limits. Heights count from the bent sheet, and nearest atoms are in Å from the defect's middle, with z along the normal. Moments are Hirshfeld's. A small v is a vacancy.", "notes": ["In HSE06 and r²SCAN+rVV10 neutral Y_ad is metastable, since the same atoms are lower as another defect, which is described at the end. No barrier between them was calculated, and no other neutral value is of that form.", "Y_ad(0) has another spin within 0.05 eV in HSE06, so its spin is undecided.", "Y_ad(-1) is counted, in r²SCAN+rVV10 and the runs that start from it, with a net spin of 0 μB and another shape. There: One Y lies 1.45 Å beyond the sheet's outer plane of atoms, in a hollow, with 3 Se at 2.53 Å and 3 Mo at 3.54 Å.", "Y_ad(-1) has another spin within 0.05 eV in HSE06, so its spin is undecided.", "Y_ad(-1) has opposed moments in HSE06, which favours them, so it may be a broken-symmetry stand-in for the true spin state. Its largest moment is 1.2 μB there, and 0.0 in r²SCAN+rVV10.", "In r²SCAN+rVV10 the level to the charge -2 lies well inside the conduction band, and isn't listed.", "The charge +3 wasn't tried, and may be stable too."], "host_values": {"lattice_constants_Å": {"HSE06": [3.281], "r²SCAN+rVV10": [3.304], "rev-vdW-DF2": [3.304]}, "bonds_in_HSE06_Å": {"Mo–Se": [2.51]}, "band_gap_eV": {"HSE06": 1.98, "screened hybrid": 2.44, "r²SCAN+rVV10": 1.57, "rev-vdW-DF2": 1.49, "r²SCAN+rVV10 with spin–orbit coupling": 1.46, "G₀W₀ from r²SCAN, on HSE06's structure": 2.18}, "valence_band_from_the_vacuum_eV": {"HSE06": -5.72, "screened hybrid": -5.99, "r²SCAN+rVV10": -5.58, "rev-vdW-DF2": -5.53, "r²SCAN+rVV10 with spin–orbit coupling": -5.48}, "static_screening_length_in_r²SCAN+rVV10_Å": 49.5, "carriers_trapped_by_the_perfect_sheet": {"about": "In the same cells and methods, the sheet with no defect was searched for a pair of holes or of electrons that traps itself, from joined atoms and broken bonds, and in HSE06 for a single carrier, from a few distortions. A positive depth means that they are lower trapped than in the band, and a negative one that the state is metastable. No barrier to trapping was calculated, and none of this was checked against a measurement.", "states": [{"carriers": "an electron", "structure_in_HSE06": "No bond is made or broken. The largest moment is 0.53 μB, on Mo.", "transition": "(0/-1)", "below_the_conduction_band_eV": {"HSE06": -0.29, "screened hybrid": -0.07}}]}, "formation_energy_eV_per_formula_unit": {"HSE06": -2.31, "r²SCAN+rVV10": -2.05, "rev-vdW-DF2": -1.85}}, "formation_energy_when_neutral_eV": {"caution": "Some of these results are doubtful; see the notes after them.", "from hcp Y": {"HSE06": 2.39, "r²SCAN+rVV10": 2.13, "rev-vdW-DF2": 2.15}, "notes_on_the_results": {"caution": ["At the charge 0 the same atoms were 1.2 eV lower as another defect, in HSE06, which isn't counted."]}}, "energy_released_as_the_free_neutral_atom_joins_the_sheet_eV": {"HSE06": 1.55, "r²SCAN+rVV10": 2.17, "rev-vdW-DF2": 2.08}, "charge_with_the_Fermi_level_at_mid_gap": {"HSE06": "+1", "screened hybrid": "+1", "r²SCAN+rVV10": "+1", "rev-vdW-DF2": "+1 or 0"}, "charges_stable_within_the_gap": {"HSE06": [2, 1, 0], "screened hybrid": [2, 1, 0]}, "charge_transition_levels": [{"transition": "(+2/+1)", "from_the_vacuum_eV": {"HSE06": -5.35, "screened hybrid": -5.43, "r²SCAN+rVV10": -5.48, "rev-vdW-DF2": -5.65, "r²SCAN+rVV10 with spin–orbit coupling": -5.48}, "above_the_valence_band_eV": {"HSE06": 0.38, "screened hybrid": 0.56, "r²SCAN+rVV10": 0.1, "rev-vdW-DF2": -0.11, "r²SCAN+rVV10 with spin–orbit coupling": 0.0}, "below_the_conduction_band_eV": {"HSE06": 1.6, "screened hybrid": 1.88, "r²SCAN+rVV10": 1.47, "rev-vdW-DF2": 1.61, "r²SCAN+rVV10 with spin–orbit coupling": 1.46}}, {"transition": "(+1/0)", "caution": "Some of these results are doubtful; see the notes after them.", "from_the_vacuum_eV": {"HSE06": -4.44, "screened hybrid": -4.5, "r²SCAN+rVV10": -4.57, "rev-vdW-DF2": -4.7, "r²SCAN+rVV10 with spin–orbit coupling": -4.57}, "above_the_valence_band_eV": {"HSE06": 1.28, "screened hybrid": 1.49, "r²SCAN+rVV10": 1.01, "rev-vdW-DF2": 0.83, "r²SCAN+rVV10 with spin–orbit coupling": 0.91}, "below_the_conduction_band_eV": {"HSE06": 0.7, "screened hybrid": 0.95, "r²SCAN+rVV10": 0.56, "rev-vdW-DF2": 0.66, "r²SCAN+rVV10 with spin–orbit coupling": 0.55}, "notes_on_the_results": {"caution": ["At the charge 0 the same atoms were 1.2 eV lower as another defect, in HSE06, which isn't counted."]}}, {"transition": "(0/-1)", "caution": "Some of these results are doubtful; see the notes after them.", "from_the_vacuum_eV": {"HSE06": -3.64, "screened hybrid": -3.54, "r²SCAN+rVV10": -3.75, "rev-vdW-DF2": -3.83, "r²SCAN+rVV10 with spin–orbit coupling": -3.75}, "above_the_valence_band_eV": {"HSE06": 2.08, "screened hybrid": 2.44, "r²SCAN+rVV10": 1.83, "rev-vdW-DF2": 1.7, "r²SCAN+rVV10 with spin–orbit coupling": 1.73}, "below_the_conduction_band_eV": {"HSE06": -0.1, "screened hybrid": -0.01, "r²SCAN+rVV10": -0.25, "rev-vdW-DF2": -0.21, "r²SCAN+rVV10 with spin–orbit coupling": -0.27}, "notes_on_the_results": {"caution": ["In HSE06 and the screened hybrid the perfect sheet's own level for trapped electrons is deeper than this one or within 0.2 eV of it, so in this step the defect holds them little better, if at all. At the charge -1, r²SCAN+rVV10 has another shape or spin than HSE06, and rev-vdW-DF2 starts from that. At the charge 0 the same atoms were 1.2 eV lower as another defect, in HSE06, which isn't counted. At the charge -1 the same atoms were 1.3 eV lower as another defect, in r²SCAN+rVV10's rough search, which isn't counted."]}}], "agreement_of_the_methods": "HSE06, r²SCAN+rVV10 and rev-vdW-DF2 agree on the sign of the formation energy from the elements, and span 0.26 eV, or 11% of the largest. HSE06, screened hybrid, r²SCAN+rVV10 and rev-vdW-DF2 agree on its charge at mid-gap, though a level lies close to there. From the vacuum, the 4 functionals' (+2/+1) levels span 0.30 eV, or 15% of HSE06's gap. From the vacuum, the 4 functionals' (+1/0) levels span 0.26 eV, or 13% of HSE06's gap. From the vacuum, the 4 functionals' (0/-1) levels span 0.29 eV, or 15% of HSE06's gap.", "states": [{"charge": 2, "method": "HSE06", "net_spin_μB": 1, "structure": "One Y lies 1.89 Å beyond the sheet's outer plane of atoms, in line with a site of Mo along the normal, with 3 Se at 2.70 and 2.74 (×2) Å and 1 Mo at 3.49 Å.", "largest_moments_μB": ["Y 0.69", "Mo 0.08", "Mo 0.08"], "Bader_charges_e": ["Y +1.60"], "one_electron_levels_in_the_gap_eV": {"HSE06": ["0.59: up, filled, 61% on Y, 20% on Se, 18% on Mo", "1.58: up, empty, 38% on Mo, 31% on Se, 31% on Y", "1.64: up, empty, 36% on Mo, 34% on Y, 29% on Se", "1.87 (×4): up, empty, 64% on Mo, 26% on Se, 9% on Y", "1.70: down, empty, 48% on Mo, 30% on Se, 22% on Y", "1.79: down, empty, 49% on Mo, 31% on Se, 21% on Y", "1.89 (×2): down, empty, 71% on Mo, 22% on Se, 6% on Y", "1.93 (×3): down, empty, 54% on Mo, 35% on Se, 11% on Y"], "r²SCAN+rVV10 with spin–orbit coupling": ["0.51: filled", "1.07: empty", "1.12: empty", "1.21: empty", "1.25: empty", "1.31 (×2): empty", "1.37 (×4): empty", "1.39 (×2): empty", "1.46: empty"]}, "charge_correction_eV": 3.59, "nearest_atoms": ["Y 0.00 0.00 3.59", "Se 1.68 -0.97 1.72", "Se 0.00 1.98 1.71", "Se -1.72 -0.99 1.71", "Mo -0.02 0.01 0.11"], "next_states_found": [{"higher_by_eV": {"HSE06": 0.24}, "net_spin_μB": 1, "structure": "One Y lies 1.56 Å beyond the sheet's outer plane of atoms, in a hollow, with 3 Se at 2.55 (×2) and 2.64 Å and 3 Mo at 3.58 and 3.72 (×2) Å."}]}, {"charge": 1, "method": "HSE06", "net_spin_μB": 2, "structure": "One Y lies 1.93 Å beyond the sheet's outer plane of atoms, in line with a site of Mo along the normal, with 3 Se at 2.69 and 2.76 (×2) Å and 1 Mo at 3.53 Å.", "largest_moments_μB": ["Y 1.02", "Mo 0.22", "Mo 0.22", "Mo 0.10", "Mo 0.10", "Mo 0.08", "Se 0.08"], "Bader_charges_e": ["Y +1.35"], "one_electron_levels_in_the_gap_eV": {"HSE06": ["1.06: up, filled, 50% on Y, 26% on Mo, 24% on Se", "1.26: up, filled, 44% on Y, 30% on Mo, 26% on Se", "1.83: up, empty, 46% on Mo, 31% on Se, 23% on Y", "1.89: down, empty, 65% on Mo, 26% on Se, 10% on Y", "1.97: down, empty, 64% on Mo, 27% on Se, 9% on Y"], "r²SCAN+rVV10 with spin–orbit coupling": ["0.87: filled", "0.99: filled", "1.33: empty", "1.40: empty"]}, "charge_correction_eV": 0.98, "nearest_atoms": ["Y 0.00 0.00 3.63", "Se 0.00 1.89 1.72", "Se -1.70 -1.05 1.72", "Se 1.70 -1.05 1.72", "Mo 0.00 -0.08 0.10"], "next_states_found": [{"higher_by_eV": {"HSE06": 0.1}, "net_spin_μB": 0, "structure": "One Y lies 1.90 Å beyond the sheet's outer plane of atoms, in line with a site of Mo along the normal, with 3 Se at 2.70 and 2.72 (×2) Å and 1 Mo at 3.51 Å. Its moments are opposed (a broken-symmetry state), so this isn't a true gap between multiplets."}, {"higher_by_eV": {"HSE06": 0.19}, "net_spin_μB": 2, "structure": "One Y lies 1.49 Å beyond the sheet's outer plane of atoms, in a hollow, with 3 Se at 2.55 Å and 3 Mo at 3.60 Å."}]}, {"charge": 0, "method": "HSE06", "net_spin_μB": 3, "structure": "One Y lies 1.94 Å beyond the sheet's outer plane of atoms, in line with a site of Mo along the normal, with 3 Se at 2.72 Å and 1 Mo at 3.54 Å.", "largest_moments_μB": ["Y 1.21", "Mo 0.21", "Mo 0.21", "Mo 0.20", "Mo 0.19", "Mo 0.19", "Mo 0.19"], "Bader_charges_e": ["Y +1.20"], "one_electron_levels_in_the_gap_eV": {"HSE06": ["1.38 (×3): up, filled, 37% on Y, 34% on Mo, 29% on Se"], "r²SCAN+rVV10 with spin–orbit coupling": ["1.12: filled", "1.18 (×2): filled"]}, "nearest_atoms": ["Y 0.00 0.00 3.63", "Se 0.00 1.95 1.73", "Se 1.69 -0.98 1.73", "Se -1.69 -0.98 1.73", "Mo 0.00 0.00 0.09"], "next_states_found": [{"higher_by_eV": {"HSE06": 0.01}, "net_spin_μB": 1, "structure": "One Y lies 1.95 Å beyond the sheet's outer plane of atoms, in line with a site of Mo along the normal, with 3 Se at 2.68 and 2.79 (×2) Å and 1 Mo at 3.54 Å. Its moments are opposed (a broken-symmetry state), so this isn't a true gap between multiplets."}, {"higher_by_eV": {"HSE06": 0.12}, "net_spin_μB": 1, "structure": "One Y lies 1.45 Å beyond the sheet's outer plane of atoms, in a hollow, with 3 Se at 2.53 Å and 3 Mo at 3.53 and 3.57 (×2) Å. The sheet bends by 0.1 Å across the cell. Its moments are opposed (a broken-symmetry state), so this isn't a true gap between multiplets."}]}, {"charge": -1, "method": "HSE06", "net_spin_μB": 2, "structure": "One Y lies 1.89 Å beyond the sheet's outer plane of atoms, in line with a site of Mo along the normal, with 3 Se at 2.68, 2.75 and 2.78 Å and 1 Mo at 3.49 Å.", "largest_moments_μB": ["Y 1.17", "Mo 0.68", "Mo -0.61", "Mo 0.54", "Mo -0.33", "Mo 0.32", "Mo -0.30"], "Bader_charges_e": ["Y +1.11"], "one_electron_levels_in_the_gap_eV": {"HSE06": ["0.11: up, filled, 73% on Mo, 27% on Se", "1.12: up, filled, 59% on Mo, 31% on Se, 10% on Y", "1.24: up, filled, 69% on Y, 16% on Se, 15% on Mo", "1.32: up, filled, 39% on Mo, 34% on Y, 27% on Se", "0.18: down, filled, 71% on Mo, 28% on Se", "1.18: down, filled, 67% on Mo, 30% on Se"], "r²SCAN+rVV10 with spin–orbit coupling": ["0.11 (×2): filled", "1.08 (×4): filled"]}, "charge_correction_eV": 0.69, "nearest_atoms": ["Y 0.00 0.00 3.59", "Se 0.07 1.98 1.79", "Se -1.65 -1.05 1.67", "Se 1.73 -1.05 1.69", "Mo 0.05 0.09 0.11"], "next_states_found": [{"higher_by_eV": {"HSE06": 0.01}, "net_spin_μB": 4, "structure": "One Y lies 1.87 Å beyond the sheet's outer plane of atoms, in line with a site of Mo along the normal, with 3 Se at 2.67, 2.73 and 2.77 Å and 1 Mo at 3.47 Å."}, {"higher_by_eV": {"HSE06": 0.03}, "net_spin_μB": 0, "structure": "One Y lies 1.44 Å beyond the sheet's outer plane of atoms, in a hollow, with 3 Se at 2.52 Å and 3 Mo at 3.53 Å."}]}], "lowest_neutral_shapes_of_the_search": [{"method": "r²SCAN+rVV10, roughly, in the small cell", "above_the_lowest_eV": 0.0, "net_spin_μB": 3, "structure": "One Y lies 1.97 Å beyond the sheet's outer plane of atoms, in line with a site of Mo along the normal, with 3 Se at 2.75 Å and 1 Mo at 3.59 Å."}, {"method": "r²SCAN+rVV10, roughly, in the small cell", "above_the_lowest_eV": 0.15, "net_spin_μB": 1, "structure": "One Y lies 1.47 Å beyond the sheet's outer plane of atoms, in a hollow, with 3 Se at 2.54 (×2) and 2.55 Å and 3 Mo at 3.56, 3.58 and 3.62 Å."}, {"method": "r²SCAN+rVV10, roughly, in the small cell", "above_the_lowest_eV": 0.26, "net_spin_μB": 3, "structure": "One Y lies 1.83 Å beyond the sheet's outer plane of atoms, in a hollow, with 3 Se at 2.69 Å and 3 Mo at 4.03 Å."}], "the_same_neutral_atoms_as_another_defect": {"lower_by_eV": {"HSE06": 1.2, "r²SCAN+rVV10": 0.97}, "method": "HSE06", "net_spin_μB": 1, "structure": "One Se lies 3.35 Å beyond the sheet's outer plane of atoms, leaning from its nearest atom, with 1 Y at 2.46 Å. One Y lies 1.00 Å outwards and 0.14 Å sideways from a site of Se, with 7 Se at 2.46, 3.20 (×2), 3.34 (×2) and 3.42 (×2) Å and 3 Mo at 3.27 (×2) and 3.34 Å."}, "run_times": ["r²SCAN+rVV10 single point in our DFT code (48 atoms): 16 s on 4 vCPUs (AMD EPYC).", "r²SCAN+rVV10 rough relaxations of the search, up to eight in turn, in our DFT code, 18 runs (49 atoms): 250 to 13,753 s each on 4 vCPUs (AMD EPYC, Intel Xeon).", "relaxations with a learned potential, and not DFT (49 atoms): 9 s on one shared H100.", "relaxations with the learned potential PET-MAD, and not DFT (49 atoms): 123 s on 16 vCPUs (AMD EPYC).", "r²SCAN+rVV10 single point in our DFT code, 6 runs (108 to 109 atoms): 36 to 211 s each on 16 vCPUs (AMD EPYC, Intel Xeon).", "r²SCAN+rVV10 relaxation in our DFT code, 21 runs (109 atoms): 91 to 621 s each on 16 vCPUs (AMD EPYC, Intel Xeon).", "HSE06 single point in our DFT code (108 atoms): 18 s on one H200.", "HSE06 relaxation in our DFT code, 15 runs (109 atoms): 18 to 64 s each on one H200.", "r²SCAN+rVV10 search for a lower electronic state in our DFT code, 7 runs (109 atoms): 292 to 3,489 s each on 16 vCPUs (AMD EPYC, Intel Xeon).", "HSE06 search for a lower electronic state in our DFT code, 5 runs (109 atoms): 42 to 79 s each on one H200.", "screened hybrid single point in our DFT code (108 atoms): 23 s on one H200.", "screened hybrid single point with a search for a lower electronic state in our DFT code, 4 runs (109 atoms): 139 to 189 s each on one H200.", "rev-vdW-DF2 single point in our DFT code (108 atoms): 30 s on 16 vCPUs (AMD EPYC).", "rev-vdW-DF2 relaxation with a search for a lower electronic state in our DFT code, 4 runs (109 atoms): 88 to 416 s each on 16 vCPUs (AMD EPYC, Intel Xeon).", "r²SCAN+rVV10 spin–orbit single point in our DFT code (108 atoms): 14 s on one H200.", "r²SCAN+rVV10 spin–orbit single point with a search for a lower electronic state in our DFT code, 4 runs (109 atoms): 18 to 70 s each on one H200.", "HSE06 search for a lower electronic state in our DFT code (109 atoms): 168 s on one H100."]}